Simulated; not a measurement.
{"formula": "NbPd3", "space_group": "I4/mmm", "property": "relaxed structure and formation energy", "method": {"name": "r²SCAN", "program": "dft", "known_error": "On alloys and other crystals with few anions or none in our tests, it missed measured formation enthalpies by 0.05 eV per atom and volumes by 1.5% on average."}, "notes": ["A learned potential took the relaxation's first steps, and DFT finished it. No distortion of lower symmetry was looked for, except any that an order of spins or orbitals brings, so the crystal may be unstable against one.", "The hull is built from a list of measured and predicted phases of these elements, in the same method. Most of those were relaxed by a learned potential and then loosely by DFT, which in a few left the potential's cell as it was.", "In our tests the cohesive energies of 22 transition metals missed by 0.4 eV per atom on average, and a compound carries its elements' errors in proportion.", "The states at the Fermi level are averaged over about 0.1 eV.", "A label such as Pd1 counts that element's sites, in the structure's order.", "The formation energy is relative to bcc Nb and fcc Pd (ferromagnetic in r²SCAN, unlike the real metal; the moments lower it by about 10 meV per atom)."], "values": {"formation_energy_eV_per_atom": -0.438, "energy_above_hull_meV_per_atom": 0, "cohesive_energy_eV_per_atom": 5.12, "band_gap_eV": 0.0, "states_at_fermi_level_per_eV_per_atom": 0.46, "unenhanced_sommerfeld_coefficient_mJ_per_K2_per_mol_of_atoms": 1.08, "density_g_per_cm3": 11.21, "volume_Å3_per_atom": 15.27, "magnetic_order": "none", "dimensions_of_bonding": 3, "is_polar": false, "nearest_neighbours_Å": {"Nb–Pd": 2.76, "Pd–Pd": 2.76}, "neighbours": {"Nb": "12 Pd (4 at 2.76 and 8 at 2.80 Å) [cuboctahedron]", "Pd1": "4 Nb at 2.76 Å and 8 Pd at 2.80 Å [cuboctahedron]", "Pd2": "8 Pd (4 at 2.76 and 4 at 2.80 Å) and 4 Nb at 2.80 Å [cuboctahedron]"}, "shortest_distances_of_other_pairs_Å": {"Nb–Nb": 3.9}, "lowest_mixture_of_other_formulas": [{"formula": "NbPd5", "space_group": "Cmmm", "share_of_atoms": 0.5, "formation_energy_eV_per_atom": -0.357, "structure_is_from": "Alexandria"}, {"formula": "NbPd2", "space_group": "Immm", "share_of_atoms": 0.5, "formation_energy_eV_per_atom": -0.436, "structure_is_from": "the Materials Project"}], "energy_above_that_mixture_meV_per_atom": -41}, "measured": ["Measured at an unlisted temperature: a = 3.895 Å and c = 7.913 Å (Metallurgical Transactions A: Physical Metallurgy and Materials Science 11, 709, 1980; COD 1538101). The relaxed volume is 1.8% larger.", "Measured: volume 14.90 Å³/atom (diffraction)."], "structure": {"cell": {"a": 3.901, "c": 8.027}, "sites": [["Nb", "2a", 0, 0, 0], ["Pd", "2b", 0, 0, 0.5], ["Pd", "4d", 0, 0.5, 0.25]], "relaxed_in": "r²SCAN", "before_relaxation": {"source": "a measured one from the Crystallography Open Database", "space_group": "I4/mmm", "cell": {"a": 3.895, "c": 7.913}, "sites": [["Nb", "2a", 0, 0, 0], ["Pd", "2b", 0, 0, 0.5], ["Pd", "4d", 0, 0.5, 0.25]]}}, "notes_on_the_results": {"notes": ["Another structure of this formula, one from the Materials Project in space group Pmmn, lies 4 meV per atom below the crystal, which counts as a tie, and has nearly the same volume.", "The relaxed crystal is itself among the listed phases, one from the Materials Project, and the Materials Project or the COD lists a sample in its space group.", "No lower state came from starting with parallel or opposed spins."]}, "run_times": {"relaxation_and_ground_state": ["r²SCAN single point, 8 runs: from 8 s (4 atoms, 128 k-points, spin-polarised) to 43 s (8 atoms, 300 k-points, spin-polarised, light settings) on 4 vCPUs (Intel Xeon), summing to 3.0 min.", "r²SCAN relaxation (4 atoms, 600 k-points, 5 steps): 14 s on 4 vCPUs (Intel Xeon).", "r²SCAN relaxation (4 atoms, 3,456 k-points, 5 steps): 48 s on 16 vCPUs (Intel Xeon).", "r²SCAN single point with band energies (4 atoms, 800 k-points, bands at 301 k-points): 9 s on 4 vCPUs (Intel Xeon).", "Together these used 26 vCPU-minutes."]}}